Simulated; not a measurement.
{"compound": "Ba(C11H21N2)2", "formula": "C22H42BaN4", "g_per_mol": 499.9, "ligands_with_charges_guessed_from_their_bond_lengths": {"C11H21N2": "CC(=CC(C)=NC(C)C)[N-]C(C)C, bound by 3 C and 2 N in the start"}, "crystal": "This packing is hypothetical. The start is the measured structure of Sr(C11H21N2)2 (at 295 K, 2004, doi:10.1021/om049566c; COD 4062718), with its Sr replaced by Ba. A real crystal of the compound, if there is one, may pack or join in another way, which would probably make it less volatile. As it's used here, it's in C2/c and is made of molecules, with 2 C22H42BaN4 in a primitive cell.", "method": "Plane-wave PAW DFT in VASP 6.6.1, at 520 eV, without spin–orbit coupling. rev-vdW-DF2 relaxed the crystal, with its cell and in its starting symmetry unless a mode at Γ proved clearly unstable, and the free molecule. r²SCAN-D4, r²SCAN+rVV10 and, in all but the dearest crystals, PBE0-D4 are single points on those structures. The compound is taken to stay this crystal and to evaporate whole: melting, other crystal forms, the loss of a ligand and decomposition weren't calculated, so a value doesn't show that it can be sublimed. Each molecule is in a cube that keeps it over 9 Å from its images, with a dipole correction. The crystal's k-mesh is 2×2×2 for its energies, in a primitive cell of 9.6×9.6×13.5 Å, and repeats over at least 10.5 Å for its relaxation. PBE0's exact exchange is cut off at 7 Å in both phases. No larger or smaller molecule was tried in the vapour. Every method shares rev-vdW-DF2's harmonic vibrations. The crystal has no thermal expansion or disorder, which overstates the entropy of sublimation and the pressure. The gas is ideal, with one conformer and any mirror image. Above its melting point the real pressure is the liquid's, which is lower. The vibrations come from finite differences, of 0.007 Å in the gas and 0.007 Å in the crystal, in a cell of 276 atoms at one k-point, with Phonopy and no dipole–dipole correction. Imaginary modes count as real, and none as under 8 cm⁻¹. By our own approximation, each group that can turn has a weak further spring, so that its entropy tends to a free rotor's and doesn't grow without limit.", "known_errors": ["In a check against measurements, rev-vdW-DF2 met our marks for enthalpies and temperatures, but missed our mark for changes between like compounds. They're mostly halides, carbonyls, cyclopentadienyls and β-diketonates, with no amide or alkoxide. Some vibrations, single points and gases' shapes were redone after its first scores.", "On 69 measured crystals the enthalpy's mean error was 13% in rev-vdW-DF2, 13% in r²SCAN-D4, 19% in r²SCAN+rVV10 and 11% in PBE0-D4, with biases of +8%, +3%, +17% and +3%. Part of that is the measurements', as two of one compound differ by 13% on average, in the 39 that have several. In rev-vdW-DF2 the change between 92 like pairs was off by 14 kJ/mol (81% of its mean size), with the right sign in 40 of the 53 changes of 10 kJ/mol or more.", "On 29, the kelvins at which a measured pressure is reached were off by 8%, 12%, 8% and 12%, in that order of methods, and the pressures by a mean 1.0, 1.6, 1.0 and 1.7 powers of ten. For the 16 metal-organics, hypothetical packings included, log10 of the calculated pressure over the measured one averaged +1.2, +1.9, +0.1 and +2.4, and 9 M(acac)3's entropies of sublimation were 12 to 20% too high, which r²SCAN+rVV10's high enthalpies offset.", "Hypothetical packings were off by 24% in 25 enthalpies and 15% in 6 temperatures, in rev-vdW-DF2. The worst temperature, ZrBr4's, was off by -44%.", "A second DFT program, our DFT code, repeated 44 early crystals' static energies on the same structures. It differed by a mean 1.5% in r²SCAN+rVV10, but was always lower in rev-vdW-DF2: by 4 to 7% for compounds with carbon, and by up to 18% for halides.", "In small crystals, 680 eV (six tested) or finer grids (five) moved the static energies by 0.6% at most. Another 3 Å on the least vacuum and the mesh's least repeat (eleven) moved them by up to 0.3%, or 2% in SbI3. A larger cell for the vibrations moved six crystals' entropies by up to 1.6%, and their lowest optical modes by up to 7%, but in 39 whose first cell had forces of over 0.04 eV/Å it moved the entropy by up to 6%, and in 17 of those a low mode by 10 to 58%. ", "For a random 30 early molecules of over 35 atoms, a longer search of the gas's shapes, from another seed, gained at most 0.6 kJ/mol (0.3% of the static energy). "], "spin": {"net_unpaired_electrons": "0", "about": "No other spin of the crystal's own molecule was calculated."}, "sublimation": [{"change": "Ba(C11H21N2)2, crystal → Ba(C11H21N2)2, gas", "static_energy_kJ_per_mol": {"rev-vdW-DF2": 150.6, "r²SCAN-D4": 132.2, "r²SCAN+rVV10": 154.1, "PBE0-D4": 124.2, "range": "29.9 kJ/mol, 21% of their mean size"}, "enthalpy_at_298_K_kJ_per_mol": {"rev-vdW-DF2": 148.4, "r²SCAN-D4": 130.0, "r²SCAN+rVV10": 151.9, "PBE0-D4": 122.0, "range": "29.9 kJ/mol, 22% of their mean size"}, "entropy_at_298_K_and_1_bar_J_per_mol_K": 284, "zero_point_change_kJ_per_mol": -2.9}], "vapour_pressure_over_the_crystal": {"°C": [25, 125, 175, 225], "log10_Pa": {"r²SCAN-D4": [-2.9, 2.8, 4.6], "r²SCAN+rVV10": [-6.8, -0.1, 2.1, 3.8], "PBE0-D4": [-1.5, 3.8, 5.6, 7.0]}, "K_at_which_it_is_133_Pa_(1_Torr)": {"rev-vdW-DF2": 438, "r²SCAN-D4": 384, "r²SCAN+rVV10": 449, "PBE0-D4": 360, "range": "89 K, 22% of their mean size"}}, "parts_of_the_first_static_energy_kJ_per_mol": {"parting_the_rigid_molecules_in_rev-vdW-DF2": 156.5, "their_relaxing_in_the_gas_in_rev-vdW-DF2": -5.9, "the_D4_term_of_r²SCAN-D4": 94.2, "the_D4_term_of_PBE0-D4": 152.1}, "in_rev-vdW-DF2": {"mean_bonds_Å": {"relaxed_crystal": {"Ba–N": 2.661, "Ba–C": 3.197}, "gas": {"Ba–N": 2.658, "Ba–C": 3.19}}, "crystal": {"density_g_per_cm3": 1.332, "short_contacts_between_molecules_Å": {"H···H": 2.14, "C···C": 3.44, "C···H": 2.92}, "lowest_optical_modes_at_Γ_cm-1": "16 20 28 28 38 42 45 48 49 54 54 58", "space_group": "C2/c", "hall_symbol": "-C 2yc", "cell_Å_and_degrees": [13.245, 13.933, 13.528, 90.0, 93.188, 90.0], "fractional_sites": "Ba 0.0000 0.8203 0.7500; N 0.0736 0.7629 0.5807; N 0.6851 0.3912 0.7345; C 0.1644 0.6293 0.5080; C 0.0084 0.6034 0.6030; C 0.7385 0.3511 0.9038; C 0.8670 0.3795 0.7772; C 0.0565 0.8460 0.4184; C 0.7071 0.5565 0.6707; C 0.0612 0.6701 0.5321; C 0.7634 0.4092 0.8123; C 0.6038 0.4343 0.5754; C 0.0779 0.8439 0.5301; C 0.6649 0.4549 0.6632; H 0.2137 0.6262 0.5763; H 0.2022 0.6742 0.4542; H 0.1575 0.5561 0.4773; H 0.0545 0.5966 0.6733; H 0.9976 0.5307 0.5724; H 0.9330 0.6315 0.6191; H 0.6653 0.3733 0.9319; H 0.7967 0.3607 0.9645; H 0.7346 0.2738 0.8853; H 0.8657 0.3027 0.7569; H 0.9272 0.3909 0.8356; H 0.8866 0.4207 0.7114; H 0.1174 0.8086 0.3813; H 0.9853 0.8090 0.3957; H 0.0521 0.9201 0.3907; H 0.6764 0.6015 0.6096; H 0.6894 0.5908 0.7413; H 0.7902 0.5562 0.6681; H 0.0133 0.6751 0.4623; H 0.7672 0.4860 0.8340; H 0.5918 0.4956 0.5259"}, "gas": {"Ba(C11H21N2)2": {"search": "The learned potential OrbMol-v2 relaxed 40 shaken starts, with any groups turned, and no other isomer tried. DFT relaxed the shape that it has in the crystal's start, and the potential's lowest. They ended within 0.3 kJ/mol.", "ligand_atoms_at_bonding_distance": "Ba has 6 C and 4 N", "dipole_D": 0.34, "symmetry_within_0.3_Å": {"symmetry_number": 2, "is_chiral": true}, "lowest_modes_cm-1": "11 19 22 33 36 40 42 51 54 67 71 82", "structure_Å": "Ba -0.221 -0.080 0.014; N -1.494 0.852 -2.139; N 1.183 -0.763 -2.123; N -0.341 -1.520 2.259; N 0.655 1.432 2.003; C -3.263 0.320 -3.746; C -3.693 0.317 -1.263; C 1.699 -2.943 -1.192; C 1.615 -2.594 -3.689; C -1.838 -2.178 4.081; C -2.454 -2.556 1.666; C -0.459 3.395 1.110; C -0.010 3.179 3.584; C -1.108 3.112 -3.090; C 3.026 0.630 -3.033; C 1.510 -2.966 3.064; C 3.051 1.584 2.634; C -2.920 0.983 -2.405; C 1.978 -1.965 -2.337; C -1.308 -2.524 2.682; C 0.513 2.872 2.174; C 0.788 1.602 -2.525; C 1.917 -0.617 2.347; C -0.632 1.769 -2.552; C 1.604 0.425 -2.527; C 0.949 -1.654 2.531; C 1.782 0.808 2.305; H -2.972 -0.743 -3.719; H -2.712 0.796 -4.571; H -4.341 0.388 -3.962; H -3.407 -0.746 -1.179; H -4.780 0.360 -1.431; H -3.486 0.816 -0.300; H 1.989 -2.508 -0.219; H 2.258 -3.883 -1.320; H 0.623 -3.194 -1.161; H 0.540 -2.832 -3.710; H 2.187 -3.520 -3.864; H 1.820 -1.898 -4.516; H -1.020 -2.156 4.816; H -2.589 -2.912 4.417; H -2.302 -1.179 4.066; H -2.928 -1.562 1.595; H -3.232 -3.278 1.958; H -2.089 -2.846 0.666; H -0.072 3.207 0.094; H -0.622 4.479 1.213; H -1.440 2.897 1.215; H -0.976 2.673 3.739; H -0.149 4.262 3.730; H 0.687 2.811 4.352; H -1.638 2.987 -4.048; H -1.809 3.602 -2.394; H -0.263 3.790 -3.263; H 3.234 1.693 -3.207; H 3.769 0.243 -2.317; H 3.185 0.096 -3.983; H 1.138 -3.169 4.081; H 1.211 -3.820 2.434; H 2.606 -2.936 3.109; H 3.910 0.910 2.738; H 3.284 2.326 1.853; H 2.939 2.135 3.581; H -3.241 2.044 -2.453; H 3.067 -1.751 -2.337; H -0.867 -3.540 2.723; H 1.476 3.406 2.039; H 1.337 2.509 -2.782; H 2.944 -0.950 2.501"}}}, "doubts": ["Some of these results are doubtful; see the notes after them."], "notes_on_the_results": {"doubts": ["Free Ba(C11H21N2)2 has 1 mode under 15 cm⁻¹ in size. Unless it's only a group's turning, such a mode swings too far in the harmonic model, and each may overstate the pressure two to four times."]}, "run_times": ["r²SCAN single point on a molecule, to choose its spin, in VASP (69 atoms): 63 s on 32 vCPUs (AMD EPYC).", "rev-vdW-DF2 relaxation of a crystal and its cell in VASP (138 atoms): 1,364 s on 16 vCPUs (AMD EPYC).", "rev-vdW-DF2 force constants of a crystal by finite differences in VASP, 8 runs (276 atoms): 2,560 to 3,769 s each on 32 vCPUs (AMD EPYC, Intel Xeon).", "phonons and free energies from the force constants, in Phonopy (138 atoms): 5 s on 4 vCPUs (Intel Xeon).", "single points on a crystal, up to r²SCAN+rVV10, in VASP (138 atoms): 645 s on 16 vCPUs (Intel Xeon).", "single points on a crystal, up to PBE0, in VASP (138 atoms): 3,842 s on 32 vCPUs (Intel Xeon).", "rev-vdW-DF2 single point on a molecule in its crystal's shape, in VASP (69 atoms): 183 s on 32 vCPUs (Intel Xeon).", "a search of a molecule's shapes, with the learned potential OrbMol-v2 (69 atoms): 375 s on 8 vCPUs (AMD EPYC).", "rev-vdW-DF2 relaxation of a molecule in VASP, 2 runs (69 atoms): 1,297 to 1,403 s each on 32 vCPUs (AMD EPYC).", "rev-vdW-DF2 force constants of a molecule by finite differences in VASP, 8 runs (69 atoms): 1,226 to 1,866 s each on 32 vCPUs (AMD EPYC, Intel Xeon).", "single points on a molecule, up to r²SCAN+rVV10, in VASP (69 atoms): 413 s on 32 vCPUs (AMD EPYC).", "single points on a molecule, up to PBE0, in VASP (69 atoms): 345 s on 32 vCPUs (AMD EPYC)."]}